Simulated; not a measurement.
{"formula": "Na3Ba2PaSe6", "space_group": "C2/m", "property": "orbital make-up of the electronic states", "method": {"name": "r²SCAN+rVV10, with Löwdin's projections of the states", "program": "our DFT code", "known_error": "In our tests on 61 crystals, our DFT code and VASP agreed within 0.05 eV on a centre and 1 point on a share nine times in ten, but another choice of orbitals often changes a share by 10 to 60% of itself, and typically moves a centre by 0.1 eV, or by 0.3 for an early metal's d and 0.7 for a metal's p."}, "notes": ["Our DFT code projects the states on free atoms' orbitals, made orthogonal by Löwdin's method, and our own script averages over energy, so counts and shares are approximate.", "A shell's centre is the mean energy of the middle 80% of its filled states, over all its element's atoms, and its marks are the means around their 10% and 90% points. Its count includes its share of the bonds, so a formally empty shell has one too.", "Energies are from the valence-band top, and states are counted down to −12 eV, or −17 for Ba 5p, Pa 6d and Se 4p. A shell may have gaps between its marks, so its centre is a mean and needn't be a level. Weight in a distant band can pull a mark far out, and the centre too.", "In reality the 5f states of Pa are much changed by spin–orbit coupling and by correlation, which are left out, so their figures are only a rough guide.", "The shares of the highest filled and the lowest empty state are means over any states that are degenerate with them. Those within 0.3 eV can differ, since a flatter band nearby can outweigh that state.", "The rest of the states lies in shells that aren't named, such as most elements' outer s, or in no orbital, as between the atoms. Most metals' empty p shells aren't projected on, so their neighbours' counts and shares take in part of that weight.", "The empty d shell of Ba is projected on for the shares, and not for the counts.", "The d shells of Ba and Pa are wide enough to take in part of the neighbours' states, so their weight in the filled states can be too high.", "These states are calculated without spin–orbit coupling, which would split Ba 5p and Se 4p.", "The remaining notes are on the crystal's structure and ground state.", "Few compounds of Pa have been made, so a missing competing phase is likelier than usual.", "The gap in r²SCAN+rVV10 is typically 20 to 30% too narrow, by our tests.", "With spin–orbit coupling a gap in r²SCAN+rVV10 is usually too narrow, so it needn't be nearer the real one than the gap without."], "structure": {"cell": {"a": 7.785, "b": 13.523, "c": 7.235, "beta": 111.37}, "sites": [["Na", "2a", 0, 0, 0], ["Na", "4g", 0, 0.3378, 0], ["Ba", "4h", 0, 0.1678, 0.5], ["Pa", "2d", 0, 0.5, 0.5], ["Se", "4i", 0.2857, 0, 0.7339], ["Se", "8j", 0.2286, 0.3537, 0.7473]], "relaxed_in": "r²SCAN+rVV10", "starting_structure": "a calculated one from the Alexandria database"}, "values": {"filled_shells": {"Ba 5p": {"electrons_per_atom": 6.0, "centre_eV": -11.96, "lower_mark_eV": -12.6, "upper_mark_eV": -10.7}, "Pa 6d": {"electrons_per_atom": 2.8, "centre_eV": null, "lower_mark_eV": null, "upper_mark_eV": -1.4}, "Pa 5f": {"electrons_per_atom": 1.7, "centre_eV": -0.76, "lower_mark_eV": -1.8, "upper_mark_eV": -0.4}, "Se 4p": {"electrons_per_atom": 5.0, "centre_eV": -1.24, "lower_mark_eV": -2.3, "upper_mark_eV": -0.4}}, "shares_within_0.3_eV_of_the_valence_band_top_percent": {"Se 4p": 92, "Pa 5f": 3, "Ba 5d": 2, "the rest": 3}, "shares_within_0.3_eV_of_the_conduction_band_bottom_percent": {"Pa 5f": 93, "Se 4p": 3, "Ba 5d": 2, "the rest": 1}, "shares_of_the_highest_filled_state_percent": {"Se 4p": 97, "the rest": 3}, "shares_of_the_lowest_empty_state_percent": {"Pa 5f": 96, "Ba 5d": 3, "the rest": 1}}, "ground_state": {"method": "r²SCAN+rVV10", "program": "our DFT code", "energy_above_hull_meV_per_atom": 23, "magnetic_order": "none"}, "notes_on_the_results": {"notes": ["Part of Pa 6d lies far down, among the s bands, which pull its lower mark down to −11.5 eV, and can pull its centre too, which comes out at −3.28 eV, so neither is given as a value.", "The highest energy at which Ba 5p holds most of the states is −11.83 eV, with no empty range between that and the next filled states."]}, "run_times": {"this_property": ["Our DFT code, r²SCAN+rVV10 single point with density of states, 2 runs (12 atoms, 4×4×4 k-mesh, 9×9×9 k-mesh for the density of states): 66 s to 1.8 min each on 16 vCPUs (Intel Xeon).", "Of these, the runs added for the analysis of the shells (methods run: r²SCAN+rVV10) used 18 vCPU-minutes.", "Of these, the runs added for the analysis of the band edges (methods run: r²SCAN+rVV10) used 28 vCPU-minutes.", "A calculation may also rest on runs that weren't added for it."]}}